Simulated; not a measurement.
{"formula": "La2NiPd3Ga2", "space_group": "P3m1", "property": "optical response and colour of a metal", "method": {"name": "r²SCAN", "program": "dft", "known_error": "In our tests on 21 metals, its reflectance near 633 nm missed the measured one by 4 percentage points in the median, but by 19 to 28 in copper, TiN and AuAl₂, and in an earlier test by 38 in VN."}, "notes": ["The spectrum is that of independent particles, without local fields or spin–orbit coupling. The free electrons' damping isn't calculated, but taken as 0.1 eV. The transitions between bands are smeared by 0.1 eV, and their lifetimes, which would smooth peaks and dips, are left out.", "A reflectance is a flat surface's at normal incidence, and the colour is that of its mirror reflection in daylight. They and ε are means over polarisations. The film is free-standing and has that mean ε, and the sunlight is AM1.5G. The sphere is far smaller than the wavelength, and a value for a range is a mean over photon energy.", "r²SCAN misplaces the f levels of La, so the transitions from or to them are unreliable.", "The lowest plasmon is taken as the first energy at which ε₁ rises through zero with an ε₂ under 2, or under 5 if that zero is sharp. The strongest peak of energy loss can lie far higher. Over 8 eV ε₁ often grazes zero, so the plasmon can be many eV wide, and another zero could have counted. Its energy hasn't been tested against measurement."], "structure": {"cell": {"a": 4.367, "c": 9.72}, "sites": [["La", "1a", 0, 0, 0], ["La", "1b", "1/3", "2/3", 0.489], ["Ni", "1a", 0, 0, 0.2942], ["Pd", "1a", 0, 0, 0.6798], ["Pd", "1b", "1/3", "2/3", 0.185], ["Pd", "1b", "1/3", "2/3", 0.8125], ["Ga", "1c", "2/3", "1/3", 0.2562], ["Ga", "1c", "2/3", "1/3", 0.7449]], "relaxed_in": "r²SCAN", "starting_structure": "a calculated one from the Open Quantum Materials Database"}, "values": {"unscreened_plasma_energy_of_free_electrons_eV": 4.73, "least_unscreened_plasma_energy_over_polarisations_eV": 3.26, "polarisation_of_plasmon_and_onset": "across c", "lowest_plasmon_eV": 12.25, "interband_onset_eV": null, "reflectance_percent": {"450 nm": 43, "550 nm": 49, "633 nm": 47, "650 nm": 48}, "permittivity_at_633_nm": {"ε1": -0.94, "ε2": 12}, "interband_ε2": {"0.5 eV": 80, "0.75 eV": 38, "1 eV": 21, "1.25 eV": 13, "1.5 eV": 12, "2 eV": 12, "3 eV": 10, "5 eV": 6.9}, "plasmonic_quality_−ε1/ε2_at_633_nm": 0.08, "colour_CIELAB": {"L*": 75, "a*": -1, "b*": 6, "C*": 6}, "sunlight_absorbed_by_an_opaque_piece_percent": 40, "daylight_through_a_10_nm_film_percent": 36, "width_of_hyperbolic_range_eV": 0.0, "absorption_of_a_small_sphere_in_water_um2_per_um3": {"400 to 700 nm": 22, "700 to 1350 nm": 7.2}, "mean_interband_ε2_from_800_to_2500_nm": 27}, "ground_state": {"method": "r²SCAN", "program": "dft", "energy_above_hull_meV_per_atom": 46, "magnetic_order": "none"}, "notes_on_the_results": {"notes": ["The free electrons' plasma energy is 4.73 eV (5.3 across c and 3.3 along c). The plasmon is given for light polarised across c, where the crystal conducts best. That polarisation's ε₁ first rises through zero at 4.32 eV, but with an ε₂ of 7.0 that is too damped to count as a plasmon. The lowest zero that is sharp, or has little loss, is the plasmon at 12.25 eV.", "For light polarised across c, the ε₂ of the transitions between bands is already over 1 at 0.3 eV, the lowest energy that is looked at, so no onset is given. A clear window, in which it stays under 1 just above the plasmon, is looked for only where the plasmon lies under 5 eV.", "At 633 nm, by axis, ε is −2.1 + 11i across c and 1.4 + 14i along c. Depending on the polarisation, it reflects 48% across c and 45% along c, a contrast of 3 points.", "The absorption of a small sphere of it in water has no strong, clear peak between 0.5 and 5 eV, but rises to 71 μm² per μm³ by 5 eV. The sphere's plasmon needs ε₁ near −3.5 and a small ε₂.", "From 1.78 eV to 3.65 eV, ε₁ is negative for one polarisation and positive for another, and that is the widest of several such stretches. But to count as hyperbolic it has to be larger in size than ε₂ in both, and no such range is 0.05 eV wide. Within that stretch it comes nearest at 2.47 eV, where ε is −2.5 + 9.9i across c and 2.2 + 8.8i along c."]}, "run_times": {"this_property": ["r²SCAN single point with independent-particle optics (8 atoms, 450 k-points, 153 bands, k·p interpolation between the k-points): 1.9 min on 4 vCPUs (AMD EPYC)."]}}